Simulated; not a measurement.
{"formula": "BaO3", "space_group": "Aea2", "property": "surface energy and band edges", "of": {"face": "(0 1 0)", "termination": "O, with BaO at 1.04 Å beneath it as cut"}, "method": {"name": "r²SCAN on a slab, with HSE06 for the band edges that are marked so", "program": "dft", "known_error": "In our tests on ten faces, ionisation energies were on average 0.4 eV off in HSE06 and 0.8 in r²SCAN, and up to 1.1 and 1.7 too low (MgO), and seven faces' affinities 0.3 and 0.4 eV off on average, and up to 0.9 and 1.2; the surface energy is untested."}, "notes": ["The band edges are the crystal's own, and leave out the face's states in the gap.", "The cut breaks 10.8 Ba–O (2.72 Å) bonds per nm², for the two new faces together.", "The slab is bare and stoichiometric. A learned potential (PET-OMat) chose its cut and starting positions, from which r²SCAN relaxed it, with its middle held. A reconstruction may have been missed.", "The remaining notes are on the crystal's structure and ground state.", "The gap in r²SCAN is typically 20 to 30% too narrow, by our tests."], "values": {"surface_energy_J_per_m2": 0.41, "ionisation_energy_eV": 4.82, "electron_affinity_eV": 1.82, "ionisation_energy_hse06_eV": 5.72, "electron_affinity_hse06_eV": 1.23, "gap_at_face_eV": 2.85, "filled_surface_states_above_valence_top_eV": 0.14, "tensile_surface_stress_averaged_over_directions_N_per_m": 0.7, "outer_atoms_move_out_from_slab_middle_A": {"O": -0.11}}, "structure": {"cell": {"a": 5.863, "b": 7.225, "c": 6.33}, "sites": [["Ba", "4a", 0, 0, 0], ["O", "4a", 0, 0, 0.4721], ["O", "8b", 0.093, 0.1436, 0.6061]], "relaxed_in": "r²SCAN", "starting_structure": "a calculated one from the Open Quantum Materials Database", "slab": {"atoms": 48, "thickness_A": 21.7, "surface_cell": {"a": 5.86, "b": 6.33, "gamma": 90.0}}}, "ground_state": {"method": "r²SCAN", "program": "dft", "energy_above_hull_meV_per_atom": 103, "magnetic_order": "none"}, "run_times": {"this_property": ["The learned potential PET-OMat, first guess at the structure, which DFT may not use (8 atoms): 9 s on 4 vCPUs (Intel Xeon).", "The learned potential PET-OMat, screening and relaxations of candidate slabs, 3 runs (at most 128 atoms): from 47 s (1 face) to 5.3 min (12 faces) on 16 vCPUs (AMD EPYC), summing to 7.8 min.", "r²SCAN relaxation in a fixed cell, 2 runs (cell with vacuum): 61 s (32 atoms, 9 k-points, 6 steps) and 3.7 min (24 atoms, 16 k-points, 7 steps) on 4 vCPUs.", "r²SCAN single point, 4 runs: from 5 s (8 atoms, 5×5×5 k-mesh) to 55 s (32 atoms, 16 k-points, cell with vacuum) on 4 vCPUs, summing to 2.0 min.", "r²SCAN relaxation in a fixed cell, 8 runs (cell with vacuum): from 27 s (48 atoms, 9 k-points, 3 steps) to 4.8 min (80 atoms, 25 k-points, 8 steps) on 16 vCPUs, summing to 15 min.", "r²SCAN single point, 12 runs: from 21 s (16 atoms, 896 k-points) to 10 min (80 atoms, 64 k-points, cell with vacuum) on 16 vCPUs, summing to 39 min.", "r²SCAN single point, 4 runs: from 13 s (24 atoms, 9 k-points, cell with vacuum) to 78 s (48 atoms, 16 k-points, cell with vacuum) on 4 vCPUs (Intel Xeon), summing to 2.0 min.", "r²SCAN single point with band energies, 3 runs (cell with vacuum): from 40 s (32 atoms, 25 k-points, bands at 38 k-points) to 6.7 min (80 atoms, 64 k-points, bands at 20 k-points) on 16 vCPUs (Intel Xeon), summing to 8.7 min.", "r²SCAN single point with band energies (8 atoms, 64 k-points, bands at 1 k-point): 9 s on 4 vCPUs (Intel Xeon 6975P-C).", "HSE06 single point (8 atoms, 64 k-points): 27 s on 16 vCPUs (Intel Xeon).", "HSE06 single point, 4 runs (cell with vacuum): from 17 s (32 atoms, 6 k-points) to 3.9 min (48 atoms, 9 k-points) on 16 vCPUs, summing to 8.2 min.", "Together these used 22 vCPU-hours.", "These runs were for 4 cuts of its faces together."]}}